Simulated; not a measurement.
{"formula": "SrAuAl3", "space_group": "I4mm", "property": "Mössbauer parameters", "of": {"nucleus": "197Au"}, "method": {"name": "r²SCAN", "program": "dft", "known_error": "Those of linear gold(I) were 11 to 38% too small, and those of square-planar gold(III) up to 1.9 mm/s off, most of all where the measured one is near zero."}, "notes": ["Spin–orbit coupling is left out, which can move the gradients at and beside Au. In our tests it moved some heavy elements' by next to nothing, and Bi's in Bi₂Se₃ by over half.", "The line was fitted to shifts from −1.47 to +2.45 mm/s, so one outside that range may be further off."], "values": {"sites": {"Au": {"isomer_shift_mm_per_s": null, "quadrupole_splitting_mm_per_s": -0.77, "Vzz_1e21_V_per_m2": -7.27, "asymmetry": 0, "Vzz_axis": "along c (towards a neighbouring Al)"}}}, "structure": {"cell": {"a": 4.349, "c": 11.316}, "sites": [["Sr", "2a", 0, 0, 0], ["Au", "2a", 0, 0, 0.3804], ["Al", "2a", 0, 0, 0.6086], ["Al", "4b", 0, 0.5, 0.2522]], "relaxed_in": "r²SCAN", "starting_structure": "a calculated one, made by putting other elements into a structure from the Materials Project or the Crystallography Open Database and relaxing it with the learned potential PET-OMat"}, "ground_state": {"method": "r²SCAN", "program": "dft", "energy_above_hull_meV_per_atom": 0, "magnetic_order": "none"}, "notes_on_the_results": {"notes": ["The parameters are for atoms at rest. Velocities are for the γ ray of 77.3 keV. The splitting has the sign of eQVzz, for the ground level's tabulated quadrupole moment Q of +547 mb (Stone, IAEA, INDC(NDS)-0833, 2021).", "At Au the isomer shift comes out as +5.24 mm/s.", "By Löwdin's projections in the DFT code, Au's d orbitals hold 9.56 electrons, and dxy + dx²−y² − (dxz + dyz)/2 − dz² is 0.00, with z along the axis of Vzz. These counts move charge from anions to cations, so they compare only between sites with like neighbours, and to about 0.03 electron. A positive imbalance makes Vzz more positive, but uneven p orbitals, which aren't counted, often outweigh it.", "The isomer shift is against a source in Pt, from the density at the nucleus by a straight line that is fitted to the measured shifts of 12 sites. It misses those by nearly a fifth of their range, so the shift isn't given as a value."]}, "run_times": {"this_property": ["r²SCAN single point with electric field gradients (5 atoms, 4,000 k-points): 68 s on 4 vCPUs (Intel Xeon).", "r²SCAN single point with electric field gradients on a coarser k-mesh as a check (5 atoms, 1,728 k-points): 33 s on 4 vCPUs (Intel Xeon).", "r²SCAN single point (5 atoms, 864 k-points): 15 s on 4 vCPUs (AMD EPYC).", "Together these used 7.7 vCPU-minutes."]}}